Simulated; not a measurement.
{"step": "NH2* + O* → NH* + OH*", "face": "NbSi₂(10-12)", "about": "Part of a network of reactions for the thermal atomic layer deposition of NbSi2 on itself. The slab was cut from the crystal at rev-vdW-DF2's lattice (a = 4.810, c = 6.607 Å), and is 7.6 Å thick, with its lowest 52% of atoms held and Si outermost. In rev-vdW-DF2 it had the lowest surface energy, by only 1 to 3%, of 24 endings of 6 low-index faces that aren't polar, each in its smallest cell, at chemical potentials midway between those of the film's equilibria with its two neighbouring solids. In rev-vdW-DF2's tests of this slab with Cl, CO and an adatom, a finer k-mesh than the energies' moved an energy of adsorption by up to 0.006 eV (0.5%), a wider cell (where the site was the same) by 0.01 eV (1.0%), and more held layers by 0.03 eV (2.5%), where the percentages are of those energies' mean size.", "method": "Plane-wave PAW DFT in our DFT code. rev-vdW-DF2 made the structures and vibrations, from starts that learned potentials proposed, and r²SCAN+rVV10, optB88-vdW and RPBE are single points on those structures. optB88-vdW is close kin to rev-vdW-DF2, so their agreement shows little, and RPBE has no dispersion, so it binds large fragments too weakly. A star marks what is adsorbed. Each fragment is alone in its cell on a clean face, where a film that grows is crowded and rough. Energies are electronic, with no zero-point energy unless they say so. The slab is Nb27Si60, with its lowest 45 atoms held, in a cell of 1.53 nm² by 22.5 Å, with a dipole correction. Its k-mesh is 2×2 shifted for structures and 3×3 shifted for energies, which are extrapolated from a Gaussian smearing of 0.2 eV. Each energy had a search for lower electronic states. rev-vdW-DF2's also tested for a magnet, and the other methods have spin only where it found one. Wavenumbers are with the slab held still, so by the reduced mass the stretch of a bond to one of its atoms is too low, by up to about half where that atom is much the lighter. Reactants and products are each at their lowest found, and apart, from runs that aren't among those timed here. Atoms count as bonded within 1.22 times the sum of their covalent radii plus 0.1 Å, and hollows of different stacking aren't told apart.", "search": "The learned potential PET-MAD began 18 scans and 40 guesses with the bonds half made, and refined the lowest, which it also tried at 24 other places. Another learned potential climbed from 32 copies of the lowest tops. DFT tried 3 of the lowest paths, and a lower one may exist. Moves between sites and conformers are taken to be faster than the step. One calculator jumped between all these structures, which is the likely cause of any warning on its trajectory's energy.", "known_errors": ["Against 15 barriers of small molecules on Ru, Rh, Ir and NiAl, derived from measurements (three are those of functionals that match molecular beams, one of them RPBE), the mean absolute error was 0.41 eV (46% of the mean size) in rev-vdW-DF2, 0.50 (55%) in r²SCAN+rVV10, 0.35 (39%) in optB88-vdW and 0.16 (18%) in RPBE. On average rev-vdW-DF2 put the 7 from the gas 0.56 eV (77%) too low, the 5 splittings on the surface 0.29 eV (31%) too low and the 3 recombinations 0.28 eV (22%) too high. In rev-vdW-DF2, 29 differences between them of over 0.2 eV (0.87 on average) were 58% off, and 86% had the right sign. So rev-vdW-DF2 missed our pass mark (0.2 eV and 25%, with differences under 50% off and 85% right in sign). RPBE met it. Trends between faces are barely tested. No measured case had a halogen, a precursor or a large ligand, or was on Mo or a silicide.", "A random 162 steps were searched again on PET-MAD alone, about three times as hard and from another seed. In rev-vdW-DF2 its top was over 0.1 eV lower (about 14% of a typical barrier) in 24, and that much higher in 11. Only 10 of the lower ones were converged saddles that lead to the products, and those were at most 0.5 eV lower.", "As a test of the program alone, VASP made r²SCAN+rVV10 single points on the same structures for 1099 steps of smaller fragments without spin. Its barriers differed from our DFT code's by a mean 0.004 eV (0.6% of their mean size), and by at most 0.03."], "outcome": "The top is a saddle that was converged on DFT's forces, with a negative curvature along its mode. DFT relaxations from its two sides gave the structures before and after it. Those could stop at 0.05 eV/Å, so either may be a shelf and no true minimum.", "top_above_the_reactants_eV": {"rev-vdW-DF2": 1.21, "r²SCAN+rVV10": 1.34, "optB88-vdW": 1.29, "RPBE": 1.18, "range": "0.16 eV, 13% of their mean size (0.13 eV without RPBE)"}, "reaction_energy_eV": {"rev-vdW-DF2": 0.45, "r²SCAN+rVV10": 0.46, "optB88-vdW": 0.48, "RPBE": 0.45, "range": "0.03 eV, 7% of their mean size (0.03 eV without RPBE)", "signs": "agree"}, "rates": {"about": "By transition-state theory, at kT/h over the highest in free energy of the top and the two sides, with no tunnelling, diffusion or count of equivalent paths. Where two fragments meet, a constant is per site, and is to be multiplied by both coverages. The adsorbate's atoms vibrate harmonically on a rigid slab, with imaginary modes and those under 50 cm⁻¹ raised to that, which understates the entropy of what is loosely bound.", "°C": [200, 300, 400], "forward": {"rev-vdW-DF2_zero_point_change_to_the_top_eV": -0.13, "rev-vdW-DF2_prefactor_over_the_top_at_300_°C_per_s": "4.1e+12", "log10_rate_constant_per_s": {"rev-vdW-DF2": [1.1, 3.1, 4.6], "r²SCAN+rVV10": [-0.3, 2.0, 3.6], "optB88-vdW": [0.3, 2.4, 4.0], "RPBE": [1.4, 3.4, 4.8], "range": [1.7, 1.4, 1.2], "range_without_RPBE": [1.4, 1.1, 1.0]}}, "backward": {"rev-vdW-DF2_zero_point_change_to_the_top_eV": -0.1, "rev-vdW-DF2_prefactor_over_the_top_at_300_°C_per_s": "3.6e+12", "log10_rate_constant_per_s": {"rev-vdW-DF2": [5.5, 6.7, 7.6], "r²SCAN+rVV10": [4.3, 5.7, 6.7], "optB88-vdW": [5.0, 6.3, 7.2], "RPBE": [5.8, 7.0, 7.8], "range": [1.5, 1.3, 1.1], "range_without_RPBE": [1.2, 1.0, 0.9]}}}, "in_rev-vdW-DF2": {"apart": {"NH2*": "N to 1 Nb and 1 Si", "O*": "O to 2 Nb and 1 Si", "NH*": "N to 2 Nb and 1 Si", "OH*": "O to 1 Nb and 1 Si"}, "along_the_path": {"before": {"eV_against_the_top_on_the_structures_mesh": -1.25, "parting_N1–H3_Å": 1.02, "forming_H3–O4_Å": 3.21, "bonded": "N to 1 Nb and 1 Si; O to 2 Nb and 1 Si"}, "top": {"eV_against_the_top_on_the_structures_mesh": 0.0, "parting_N1–H3_Å": 1.42, "forming_H3–O4_Å": 1.14, "bonded": "N to 1 Nb and 1 Si; O to 1 Nb and 1 Si"}, "after": {"eV_against_the_top_on_the_structures_mesh": -0.01, "parting_N1–H3_Å": 1.65, "forming_H3–O4_Å": 1.04, "bonded": "N to 1 Nb and 1 Si; O to 1 Nb and 1 Si"}}, "at_the_top": {"bonds_to_the_slab_Å": {"N1–Si(s)": [1.75], "N1–Nb(s)": [2.2], "O4–Si(s)": [1.73], "O4–Nb(s)": [2.23]}, "own_bonds_Å": {"N1–H2": 1.02, "H3–O4": 1.14}, "bader_charge_e": -2.08, "bader_charges_e": {"N1": -1.63, "H2": 0.38, "H3": 0.56, "O4": -1.39}, "work_function_eV": {"clean": 4.98, "with_it": 4.78}, "d_band_centre_of_the_bonded_atoms_when_clean_eV": 0.62, "largest_move_of_a_slab_atom_Å": 0.17, "wavenumbers_cm-1": "528i 246 296 394 575 600 643 828 873 1242 1422 3417", "structure_Å": "N1 0.00 0.00 1.01; H2 0.35 -0.33 1.92; H3 -0.58 1.29 1.01; O4 -1.08 2.27 0.71; Nb(s) 1.38 0.19 -0.69; Si(s) -1.05 -1.03 0.05; Nb(s) -0.02 3.06 -1.08; Si(s) -2.43 1.99 -0.32"}}, "notes_on_the_results": {"doubts": ["O* moves an atom of the slab by 0.78 Å, so it doesn't simply lie on the face as that was cut.", "NH* moves an atom of the slab by 0.77 Å, so it doesn't simply lie on the face as that was cut."]}, "run_times": ["a search for a fragment's poses with the learned potential PET-MAD (90 atoms): 278 s on 16 vCPUs (Intel Xeon).", "a search for a step's saddles with the learned potential PET-MAD (91 atoms): 1,118 s on 16 vCPUs (AMD EPYC).", "rev-vdW-DF2 search for a saddle and its ends in our DFT code, with the learned potential PET-MAD choosing the steps (91 atoms): 703 s on 16 vCPUs (AMD EPYC).", "rev-vdW-DF2 relaxation of a slab in our DFT code (87 atoms): 33 s on 16 vCPUs (AMD EPYC).", "rev-vdW-DF2 single point on a slab in our DFT code, with a search for lower electronic states, 3 runs (87 to 91 atoms): 16 to 585 s each on 16 vCPUs (AMD EPYC, Intel Xeon).", "r²SCAN+rVV10 single point on a slab in our DFT code, with a search for lower electronic states, 2 runs (87 to 91 atoms): 126 to 142 s each on 16 vCPUs (AMD EPYC).", "optB88-vdW single point on a slab in our DFT code, with a search for lower electronic states, 2 runs (87 to 91 atoms): 36 to 153 s each on 16 vCPUs (AMD EPYC, Intel Xeon).", "RPBE single point on a slab in our DFT code, with a search for lower electronic states, 2 runs (87 to 91 atoms): 31 to 117 s each on 16 vCPUs (AMD EPYC, Intel Xeon).", "searches for saddles and their ends with a learned potential, and not DFT (91 atoms): 20 s on one shared H100.", "rev-vdW-DF2 force constants of an adsorbate by finite differences in our DFT code (91 atoms): 1,053 s on 16 vCPUs (Intel Xeon)."]}